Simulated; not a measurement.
{"series": "dissociative adsorption, as the site's atoms change (reaction: BCl₃(g) → BCl₂* + Cl*; crystal: Si; face: (001)-2×1; cover of the other sites: H; site: neighbouring atoms of two dimers in one row)", "what_changes": "the site's atoms", "about": "These values are gathered from the members' own records, and the series may have further members that aren't given here. A pair of members is compared in the methods that have both. The methods disagree on it if two put it in opposite orders, each by more than any stated margin, and it's otherwise too close to tell if one is within that margin. Signs are counted likewise. A percentage is null where the mean size is within the margin. Agreement between methods doesn't show that they're right.", "quantities": [{"quantity": "the largest rise on the whole way from the reactants to the products, any desorption included, in eV", "methods_and_checks": ["Plane-wave PAW DFT on slabs in the DFT code, with no zero-point terms. A learned potential proposed the structures, r²SCAN+rVV10 converged them, and any other method is a single point on those. This sort of step missed our check against measurements. Against 3 measured activation energies of hydrides' and HCl's sticking on Si(001) and Ge(001), with zero-point terms added and the lowest of our mechanisms for each, r²SCAN+rVV10 was off by 0.33 eV on average (98% of their mean size), and too low in each. On the same structures the error was 0.26 eV (77%) in HSE06-D3(BJ), 0.21 eV (62%) in rev-vdW-DF2, 0.19 eV (57%) in RPBE. An apparent activation energy of sticking is only a rough measure of the saddle's energy from the gas. RPBE has no dispersion term, so can put a state that dispersion binds, as it does a large adsorbed molecule, far too high. The methods' agreement is therefore also counted without it."], "members": [{"member": "at neighbouring atoms of two dimers in one row (bare Ge and bare Ge)", "note": "No saddle was found.", "r²SCAN+rVV10": 0.0}, {"member": "at neighbouring atoms of two dimers in one row (bare Si and bare Ge)", "note": "No saddle was found.", "r²SCAN+rVV10": 0.0}, {"member": "at neighbouring atoms of two dimers in one row (bare Si and bare Si)", "note": "No saddle was found.", "r²SCAN+rVV10": 0.0}]}, {"quantity": "the reaction energy, in eV", "methods_and_checks": ["Plane-wave PAW DFT on slabs in the DFT code, with no zero-point terms. A learned potential proposed the structures, r²SCAN+rVV10 converged them, and any other method is a single point on those. This sort of step missed our check against measurements. Against 3 measured activation energies of hydrides' and HCl's sticking on Si(001) and Ge(001), with zero-point terms added and the lowest of our mechanisms for each, r²SCAN+rVV10 was off by 0.33 eV on average (98% of their mean size), and too low in each. On the same structures the error was 0.26 eV (77%) in HSE06-D3(BJ), 0.21 eV (62%) in rev-vdW-DF2, 0.19 eV (57%) in RPBE. An apparent activation energy of sticking is only a rough measure of the saddle's energy from the gas. RPBE has no dispersion term, so can put a state that dispersion binds, as it does a large adsorbed molecule, far too high. The methods' agreement is therefore also counted without it."], "members": [{"member": "at neighbouring atoms of two dimers in one row (bare Ge and bare Ge)", "r²SCAN+rVV10": -1.82, "HSE06-D3(BJ)": -1.99, "rev-vdW-DF2": -1.72, "RPBE": -1.08}, {"member": "at neighbouring atoms of two dimers in one row (bare Si and bare Ge)", "r²SCAN+rVV10": -2.29, "HSE06-D3(BJ)": -2.44, "rev-vdW-DF2": -2.22, "RPBE": -1.55}, {"member": "at neighbouring atoms of two dimers in one row (bare Si and bare Si)", "r²SCAN+rVV10": -2.56, "HSE06-D3(BJ)": -2.7, "rev-vdW-DF2": -2.55, "RPBE": -1.86, "ωB97M-V": -2.95}], "agreement": {"margin": 0.03, "all methods but RPBE": {"on_each_member's_sign": {"agree": 3, "disagree": 0}, "on_each_pair's_order": {"agree": 3, "disagree": 0}}, "all methods": {"on_each_member's_sign": {"agree": 3, "disagree": 0}, "on_each_pair's_order": {"agree": 3, "disagree": 0}}, "HSE06-D3(BJ) against r²SCAN+rVV10": {"on_each_member's_sign": {"agree": 3, "disagree": 0}, "on_each_pair's_order": {"agree": 3, "disagree": 0}, "mean_difference": -0.153, "mean_absolute_difference_as_percent_of_the_mean_size": 6.9, "mean_absolute_difference_in_changes_between_members_as_percent_of_their_mean_size": 4.1}, "rev-vdW-DF2 against r²SCAN+rVV10": {"on_each_member's_sign": {"agree": 3, "disagree": 0}, "on_each_pair's_order": {"agree": 3, "disagree": 0}, "mean_difference": 0.06, "mean_absolute_difference_as_percent_of_the_mean_size": 2.7, "mean_absolute_difference_in_changes_between_members_as_percent_of_their_mean_size": 12.2}, "RPBE against r²SCAN+rVV10": {"on_each_member's_sign": {"agree": 3, "disagree": 0}, "on_each_pair's_order": {"agree": 3, "disagree": 0}, "mean_difference": 0.727, "mean_absolute_difference_as_percent_of_the_mean_size": 32.7, "mean_absolute_difference_in_changes_between_members_as_percent_of_their_mean_size": 5.4}}}]}